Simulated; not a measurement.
{"formula": "InGa3N4", "space_group": "Cm", "property": "lattice thermal conductivity", "of": {"temperature_K": 300}, "method": {"name": "the phonons' Boltzmann equation with three-phonon, four-phonon and isotope scattering, and wave-like tunnelling between branches, on forces from r²SCAN", "program": "The DFT code, phono3py 4.13 and FourPhonon 1.3, with our own scripts for the force constants", "known_error": "In our test of r²SCAN near 300 K on 44 crystals that are bonded in three dimensions, it lay typically 13% above single crystals' measured values and 50% above polycrystals', and one in ten was off by a factor of 2."}, "notes": ["The conductivity is the ordered model's. Scattering by disorder is left out, so the disordered alloy's may be several times lower, above all where it mixes unlike masses.", "The conductivity is a mean over directions, for the perfect lattice as it is at 0 K, whether or not that survives to this temperature.", "The force constants were fitted to the forces in 178 randomly displaced supercells, with Born charges found by perturbation theory with r²SCAN.", "The strongest bonds set the cubic forces' share, which says little of a loosely held atom.", "The carriers' medians are weighted by the heat that each mode carries, and that of the free path needn't be the product of the other two. These medians follow whichever modes still carry the heat, so more scattering can raise them.", "Branches are counted from the lowest at each wavevector.", "The phonons' mesh has 1,350 wavevectors, and a listed mode's share of the heat is that of all its equivalent wavevectors together. The modes nearest Γ also stand for the longer waves that the mesh misses, so their shares, and those of the lowest frequencies, depend on the mesh.", "The grains' walls are taken to scatter every phonon.", "Wavevectors q are in the reciprocal axes of the conventional cell.", "The remaining notes are on the crystal's structure and ground state.", "The gap in r²SCAN is typically 20 to 30% too narrow, by our tests."], "values": {"conductivity_W_per_m_K": 79, "conductivity_by_axis_W_per_m_K": {"a": 70, "b": 94, "c": 76}, "principal_conductivities_W_per_m_K": [67, 76, 94], "isotopically_pure_conductivity_W_per_m_K": 86, "conductivity_in_100_nm_grains_W_per_m_K": 26, "lattice_thermal_diffusivity_mm2_per_s": 33, "isochoric_heat_capacity_MJ_per_m3_K": 2.43, "heat_carriers": {"median_free_path_nm": 310, "median_speed_km_per_s": 3.4, "median_lifetime_ps": 82, "percent_of_heat_capacity_that_carries_half_the_heat": 1.3}, "frequency_below_which_heat_is_carried_cm-1": {"50%": 85, "90%": 193}, "percent_of_heat_by_frequency_cm-1": {"0 to 25": 4, "25 to 50": 20, "50 to 75": 21, "75 to 100": 16, "100 to 125": 10, "125 to 150": 6, "150 to 175": 7, "175 to 200": 9, "200 to 225": 3, "over 225": 5}, "percent_of_heat_by_branch": {"1": 23, "2": 25, "3": 24, "4": 4, "5": 3, "6": 5, "7 to 24": 16}, "modes_that_carry_the_most_heat": [{"branch": 3, "at": "q = (0, 1/15, 0)", "equivalent_wavevectors": 2, "frequency_cm-1": 48, "speed_km_per_s": 6.7, "lifetime_ps": 320, "percent_of_heat": 2.2}, {"branch": 3, "at": "q = (1/5, 0, −1/9)", "equivalent_wavevectors": 2, "frequency_cm-1": 49, "speed_km_per_s": 6.8, "lifetime_ps": 310, "percent_of_heat": 2.1}, {"branch": 3, "at": "q = (1/5, 1/15, 0)", "equivalent_wavevectors": 4, "frequency_cm-1": 62, "speed_km_per_s": 6.5, "lifetime_ps": 190, "percent_of_heat": 2.0}, {"branch": 3, "at": "q = (0, 1/15, 1/9)", "equivalent_wavevectors": 4, "frequency_cm-1": 68, "speed_km_per_s": 6.5, "lifetime_ps": 180, "percent_of_heat": 2.0}, {"branch": 3, "at": "q = (0, 0, 1/9)", "equivalent_wavevectors": 2, "frequency_cm-1": 51, "speed_km_per_s": 6.8, "lifetime_ps": 230, "percent_of_heat": 1.5}, {"branch": 3, "at": "q = (1/5, 1/15, −1/9)", "equivalent_wavevectors": 4, "frequency_cm-1": 67, "speed_km_per_s": 6.5, "lifetime_ps": 140, "percent_of_heat": 1.5}, {"branch": 2, "at": "q = (1/5, 0, 0)", "equivalent_wavevectors": 2, "frequency_cm-1": 22, "speed_km_per_s": 3.5, "lifetime_ps": 830, "percent_of_heat": 1.3}, {"branch": 1, "at": "q = (0, 1/15, 0)", "equivalent_wavevectors": 2, "frequency_cm-1": 25, "speed_km_per_s": 3.7, "lifetime_ps": 590, "percent_of_heat": 1.3}], "heat_capacity_weighted_anharmonic_linewidth_percent_of_frequency": 0.28, "cubic_forces_at_classical_thermal_displacements_percent_of_harmonic": 15, "four_phonon_percent_of_heat_carrying_phonons_scattering": 5, "tunnelling_percent_of_conductivity": 0}, "measured": ["Measured on In0.25Ga0.75N (alloy, P63mc): thermal conductivity 2.8 W/(m K) (film, 608 nm, 295 K, time-domain thermoreflectance)."], "structure": {"cell": {"a": 12.063, "b": 3.266, "c": 5.681, "beta": 117.8}, "sites": [["In", "2a", 0, 0, 0], ["Ga", "2a", 0.2459, 0, 0.5812], ["Ga", "2a", 0.4981, 0, 0.5038], ["Ga", "2a", 0.7542, 0, 0.0913], ["N", "2a", 0.1994, 0, 0.1997], ["N", "2a", 0.4265, 0, 0.7427], ["N", "2a", 0.6864, 0, 0.6925], ["N", "2a", 0.9374, 0, 0.2919]], "relaxed_in": "r²SCAN", "starting_structure": "an ordered model of a disordered alloy, made by putting other elements into a structure from the Materials Project or the Crystallography Open Database and relaxing it with the learned potential PET-OMat"}, "ground_state": {"method": "r²SCAN", "program": "dft", "energy_above_hull_meV_per_atom": 55, "magnetic_order": "none"}, "notes_on_the_results": {"notes": ["The direction of the lowest principal value lies 5° from the normal to b and c.", "The conductivity would be 5% higher without four-phonon scattering, and 2% lower in the relaxation-time approximation.", "Our own correction for the longest sound waves, which phono3py's mesh samples poorly, gives 12% of the conductivity.", "A separate calculation of its harmonic spectrum, by frozen waves, found no imaginary mode at its own wavevectors."]}, "run_times": {"this_property": ["Drawing of randomly displaced supercells: 2 s on 4 vCPUs (Intel Xeon).", "r²SCAN single point, 122 runs: from 10 s (24 atoms, 20 k-points) to 22 s (32 atoms, 20 k-points) on 4 vCPUs (AMD EPYC), summing to 32 min.", "r²SCAN single point, 60 runs: from 7 s (40 atoms, 18 k-points) to 15 s (40 atoms, 36 k-points) on 16 vCPUs (AMD EPYC), summing to 9.0 min.", "r²SCAN DFPT permittivity and Born charges with their ground state (8 atoms, 240 k-points, 1,080-point k-mesh for the density and further k-points of its own for the field's response): 42 s on 16 vCPUs (AMD EPYC).", "phono3py and FourPhonon, phonon Boltzmann transport with three-phonon scattering and randomly sampled four-phonon processes, after a fit of force constants to given forces (8 atoms, 1,350 three-phonon q-points): 5.8 min on 16 vCPUs (AMD EPYC).", "Together these used 6.3 vCPU-hours."]}}